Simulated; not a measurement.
{"formula": "Ce2NiB10", "space_group": "Pbam", "property": "relaxed structure and formation energy", "method": {"name": "r²SCAN", "program": "dft", "known_error": "On alloys and other crystals with few anions or none in our tests, it missed measured formation enthalpies by 0.05 eV per atom and volumes by 1.5% on average."}, "notes": ["A learned potential took the relaxation's first steps, and DFT finished it. No distortion of lower symmetry was looked for, except any that an order of spins or orbitals brings, so the crystal may be unstable against one.", "The hull is built from a list of measured and predicted phases of these elements, in the same method. Most of those were relaxed by a learned potential and then loosely by DFT, which in a few left the potential's cell as it was.", "In our tests the cohesive energies of 22 transition metals missed by 0.4 eV per atom on average, and a compound carries its elements' errors in proportion.", "The states at the Fermi level are averaged over about 0.1 eV.", "A label such as B1 counts that element's sites, in the structure's order.", "The formation energy is relative to fcc Ce, ferromagnetic fcc Ni and α-rhombohedral B.", "Our list of phases has no other structure of this formula, so none was compared.", "r²SCAN leaves the 4f electron of trivalent Ce at the Fermi level, which can make an insulator a metal. A partly filled 4f shell has several states in r²SCAN, and a calculation can end in one that is up to 0.1 eV per atom above the lowest.", "r²SCAN can give a metal moments that are too large, or that the real one lacks, and can choose the wrong order.", "The moment on Ce is the spin alone, without the orbital moment, which opposes the spin and is usually larger."], "structure": {"cell": {"a": 5.604, "b": 11.15, "c": 4.168}, "sites": [["Ce", "4g", 0.1866, 0.3622, 0], ["Ni", "2b", 0, 0, 0.5], ["B", "4h", 0.031, 0.187, 0.5], ["B", "4h", 0.1266, 0.5407, 0.5], ["B", "4h", 0.1579, 0.6977, 0.5], ["B", "8i", 0.1993, 0.1135, 0.1996]], "relaxed_in": "r²SCAN", "before_relaxation": {"source": "a measured one from the Crystallography Open Database", "space_group": "Pbam", "cell": {"a": 5.654, "b": 11.257, "c": 4.201}, "sites": [["Ce", "4g", 0.1911, 0.3633, 0], ["Ni", "2b", 0, 0, 0.5], ["B", "4h", 0.056, 0.184, 0.5], ["B", "4h", 0.12, 0.536, 0.5], ["B", "4h", 0.15, 0.69, 0.5], ["B", "8i", 0.212, 0.115, 0.187]]}}, "values": {"formation_energy_eV_per_atom": -0.621, "energy_above_hull_meV_per_atom": 0, "cohesive_energy_eV_per_atom": 6.35, "band_gap_eV": 0.0, "states_at_fermi_level_per_eV_per_atom": 0.46, "unenhanced_sommerfeld_coefficient_mJ_per_K2_per_mol_of_atoms": 1.08, "density_g_per_cm3": 5.7, "volume_Å3_per_atom": 10.02, "magnetic_order": "ferromagnetic", "kind_of_order_is_decided_in_this_method": true, "net_moment_μB_per_formula_unit": 1.32, "dimensions_of_bonding": 3, "is_polar": false, "nearest_neighbours_Å": {"B–B": 1.66, "Ni–B": 2.09, "Ce–B": 2.87}, "neighbours": {"Ce": "20 B at 2.87 to 3.00 Å, 2 Ni at 3.13 Å and 3 Ce (1 at 3.72 and 2 at 3.76 Å)", "Ni": "8 B (2 at 2.09, 4 at 2.10 and 2 at 2.14 Å) and 4 Ce at 3.13 Å", "B1": "4 B (1 at 1.67, 1 at 1.75 and 2 at 1.77 Å), 1 Ni at 2.09 Å and 4 Ce (2 at 2.89 and 2 at 2.99 Å)", "B2": "4 B (1 at 1.68, 1 at 1.76 and 2 at 1.78 Å), 1 Ni at 2.14 Å and 4 Ce (2 at 2.90 and 2 at 2.93 Å)", "B3": "5 B (1 at 1.67, 1 at 1.75 and 3 at 1.76 Å) and 4 Ce (2 at 2.91 and 2 at 2.92 Å)", "B4": "4 B at 1.66 to 1.78 Å, 1 Ni at 2.10 Å and 4 Ce at 2.87 to 3.00 Å"}, "lowest_mixture_of_other_formulas": [{"formula": "CeB6", "space_group": "Pm-3m", "share_of_atoms": 0.538, "formation_energy_eV_per_atom": -0.588, "structure_is_from": "the Materials Project"}, {"formula": "CeNiB4", "space_group": "I4/mmm", "share_of_atoms": 0.462, "formation_energy_eV_per_atom": -0.613, "structure_is_from": "the Materials Project"}], "energy_above_that_mixture_meV_per_atom": -21}, "measured": ["Measured at an unlisted temperature: a = 5.654 Å, b = 11.257 Å and c = 4.201 Å (Jeitschko et al., Journal of Solid State Chemistry, 2000; COD 1511352). The relaxed volume is 2.6% smaller. In the measured cell, the relaxed fractional coordinates put every atom within 0.15 Å of its measured place.", "Measured: volume 10.28 Å³/atom (diffraction)."], "notes_on_the_results": {"notes": ["The relaxed crystal is itself among the listed phases, one from the Materials Project, and the Materials Project or the COD lists a sample in its space group."]}, "run_times": {"relaxation_and_ground_state": ["The learned potential PET-OMat, first guess at the structure, which DFT may not use (26 atoms): 15 s on 4 vCPUs (Intel Xeon).", "r²SCAN single point (26 atoms, 32 k-points, spin-polarised): 1.9 min on 4 vCPUs (AMD EPYC).", "r²SCAN single point, 21 runs: from 15 s (26 atoms, 192 k-points, light settings) to 6.2 min (52 atoms, 96 k-points, spin-polarised, light settings) on 16 vCPUs, summing to 61 min.", "r²SCAN relaxation, 3 runs: from 66 s (26 atoms, 168 k-points, 7 steps) to 3.7 min (52 atoms, 90 k-points, spin-polarised, 5 steps) on 16 vCPUs (AMD EPYC), summing to 7.5 min.", "r²SCAN single point with band energies (26 atoms, 360 k-points, bands at 170 k-points, spin-polarised): 2.9 min on 16 vCPUs (AMD EPYC).", "Together these used 19 vCPU-hours."]}}